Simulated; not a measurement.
{"formula": "LaMg2GaGe", "space_group": "I4mm", "property": "relaxed structure and formation energy", "method": {"name": "r²SCAN", "program": "dft", "known_error": "On alloys and other crystals with few anions or none in our tests, it missed measured formation enthalpies by 0.05 eV per atom and volumes by 1.5% on average. Its competing phases and elements may have used any of our builds. Put on one zero, their energies agreed within 0.13 meV per atom in nine of ten, but about one magnetic run in fifty ended in another state."}, "notes": ["A learned potential took the relaxation's first steps, and DFT finished it. No distortion of lower symmetry was looked for, except any that an order of spins or orbitals brings, so the crystal may be unstable against one.", "The hull is built from a list of measured and predicted phases of these elements, in the same method. Most of those were relaxed by a learned potential and then loosely by DFT, which in a few left the potential's cell as it was.", "The states at the Fermi level are averaged over about 0.1 eV.", "Our list of phases has no other structure of this formula, so none was compared."], "caution": "Some of these results are doubtful; see the notes after them.", "structure": {"cell": {"a": 4.404, "c": 11.645}, "sites": [["La", "2a", 0, 0, 0], ["Mg", "4b", 0, 0.5, 0.2483], ["Ga", "2a", 0, 0, 0.3882], ["Ge", "2a", 0, 0, 0.6032]], "relaxed_in": "r²SCAN", "before_relaxation": {"source": "a calculated one from the Open Quantum Materials Database", "space_group": "I4mm", "cell": {"a": 4.396, "c": 11.774}, "sites": [["La", "2a", 0, 0, 0], ["Mg", "4b", 0, 0.5, 0.2486], ["Ga", "2a", 0, 0, 0.3891], ["Ge", "2a", 0, 0, 0.6033]]}}, "values": {"formation_energy_eV_per_atom": -0.575, "energy_above_hull_meV_per_atom": 18, "cohesive_energy_eV_per_atom": 3.39, "band_gap_eV": 0.0, "states_at_fermi_level_per_eV_per_atom": 0.39, "unenhanced_sommerfeld_coefficient_mJ_per_K2_per_mol_of_atoms": 0.92, "density_g_per_cm3": 4.85, "volume_Å3_per_atom": 22.58, "magnetic_order": "ferromagnetic", "kind_of_order_is_decided_in_this_method": true, "net_moment_μB_per_formula_unit": 0.36, "dimensions_of_bonding": 3, "is_polar": true, "nearest_neighbours_Å": {"Ga–Ge": 2.5, "Mg–Ga": 2.74, "La–Ge": 3.34}, "neighbours": {"La": "4 Ge at 3.34 Å, 4 Ga at 3.38 Å and 8 Mg (4 at 3.63 and 4 at 3.67 Å)", "Mg": "2 Ga at 2.74 Å, 2 Ge at 2.78 Å, 4 Mg at 3.11 Å and 4 La (2 at 3.63 and 2 at 3.67 Å) [distorted cuboctahedron]", "Ga": "1 Ge at 2.50 Å, 4 Mg at 2.74 Å and 4 La at 3.38 Å", "Ge": "1 Ga at 2.50 Å, 4 Mg at 2.78 Å and 4 La at 3.34 Å"}, "lowest_mixture_of_other_formulas": [{"formula": "LaMg2Ga2", "space_group": "I4/mmm", "share_of_atoms": 0.438, "formation_energy_eV_per_atom": -0.523, "structure_is_from": "OQMD"}, {"formula": "La4Mg5Ge6", "space_group": "Cmc2_1", "share_of_atoms": 0.375, "formation_energy_eV_per_atom": -0.749}, {"formula": "Mg2Ge", "space_group": "Fm-3m", "share_of_atoms": 0.15, "formation_energy_eV_per_atom": -0.351, "structure_is_from": "the Materials Project"}, {"formula": "LaGa2", "space_group": "P6/mmm", "share_of_atoms": 0.037, "formation_energy_eV_per_atom": -0.819, "structure_is_from": "the Materials Project"}], "energy_above_that_mixture_meV_per_atom": 18}, "notes_on_the_results": {"notes": ["The formation energy is relative to double hcp La, hcp Mg, α-Ga and diamond Ge.", "The relaxed crystal is itself among the listed phases, one from OQMD.", "DFT often gives a metal weak moments that the real one lacks, so this one's may not be real."]}, "run_times": {"relaxation_and_ground_state": ["The learned potential PET-MAD, first guess at the structure, which DFT may not use (5 atoms): 11 s on 4 vCPUs (AMD EPYC).", "r²SCAN single point, 9 runs: from 6 s (5 atoms, 100 k-points, spin-polarised) to 33 s (5 atoms, 864 k-points, spin-polarised) on 4 vCPUs (AMD EPYC), summing to 2.1 min.", "r²SCAN single point (10 atoms, 144 k-points, spin-polarised, light settings): 13 s on 16 vCPUs (AMD EPYC).", "r²SCAN relaxation (5 atoms, 400 k-points, 5 steps): 15 s on 4 vCPUs (AMD EPYC).", "r²SCAN single point with band energies (5 atoms, 864 k-points, bands at 184 k-points, spin-polarised): 17 s on 16 vCPUs (AMD EPYC).", "Together these used 18 vCPU-minutes."]}}